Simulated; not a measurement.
{"formula": "RbYSe4", "space_group": "P4/nbm", "property": "electric field gradients and quadrupole couplings", "method": {"name": "r²SCAN+rVV10", "program": "dft", "known_error": "In our tests on 74 crystals, 83 quadrupole couplings of various elements lay typically 10% from the measured ones, and within 25% four times in five, though small ones can be far off."}, "notes": ["The gradients are for atoms at rest. Vzz is the tensor's principal value of largest size. A coupling is the size of eQVzz/h, for the isotope's tabulated quadrupole moment Q (Stone, IAEA, INDC(NDS)-0833, 2021)."], "caution": "The crystal's structure or ground state is in some doubt; see the notes after the results.", "values": {"sites": {"Rb": {"Vzz_1e21_V_per_m2": -3.48, "asymmetry": 0.0, "Vzz_axis": "along c", "isotope": "87Rb", "quadrupole_coupling_size_MHz": 11.2, "highest_NQR_line_MHz": 5.62}, "Y": {"Vzz_1e21_V_per_m2": 1.75, "asymmetry": 0.0}, "Se": {"Vzz_1e21_V_per_m2": 54.7, "asymmetry": 0.1}}}, "structure": {"origin_choice": 2, "cell": {"a": 6.258, "c": 8.495}, "sites": [["Rb", "2a", 0.25, 0.25, 0], ["Y", "2b", 0.25, 0.25, 0.5], ["Se", "8m", 0.1144, 0.8856, 0.2989]], "relaxed_in": "r²SCAN+rVV10", "starting_structure": "a calculated one, made by putting other elements into a structure from the Materials Project or the Crystallography Open Database and relaxing it with the learned potential PET-OMat"}, "ground_state": {"method": "r²SCAN+rVV10", "program": "dft", "energy_above_hull_meV_per_atom": 0, "magnetic_order": "none"}, "notes_on_the_results": {"notes": ["The remaining notes are on the crystal's structure and ground state.", "At its size, the gap in r²SCAN+rVV10 is typically 20 to 40% too narrow, by our tests, and can be under half the real one."]}, "run_times": {"this_property": ["r²SCAN+rVV10 single point with electric field gradients (12 atoms, 108 k-points): 21 s on 4 vCPUs (Intel Xeon)."]}}